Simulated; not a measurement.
{"formula": "PdSbTe", "space_group": "P2_1/c", "property": "electric field gradients and quadrupole couplings", "method": {"name": "r²SCAN+rVV10", "program": "our DFT code", "known_error": "In our tests on 74 crystals, 83 quadrupole couplings of various elements lay typically 10% from the measured ones, and within 25% four times in five, though small ones can be far off."}, "notes": ["The gradients are for atoms at rest. Vzz is the tensor's principal value of largest size. A coupling is the size of eQVzz/h, for the isotope's tabulated quadrupole moment Q (Stone, IAEA, INDC(NDS)-0833, 2021).", "Spin–orbit coupling is left out, which can move the gradients at and beside Sb and Te. In our tests it moved some heavy elements' by next to nothing, and Bi's in Bi₂Se₃ by over half.", "The gradient at Pd is what is left of large parts that cancel. In our repeats of gradients over 0.3 × 10²¹ V/m² that passed our other checks, our DFT code's and VASP's sizes differed by over a quarter at 3 of 36 sites of Pd and 12 of 55 of Pt."], "caution": "Some of these results are doubtful; see the notes after them.", "values": {"sites": {"Pd": {"Vzz_1e21_V_per_m2": 2.23, "asymmetry": 0.82, "isotope": "105Pd", "quadrupole_coupling_size_MHz": 35.6, "highest_NQR_line_MHz": 9.7}, "Sb": {"Vzz_1e21_V_per_m2": 21.6, "asymmetry": 0.26, "Vzz_axis": "towards a neighbouring Te", "isotope": "121Sb", "quadrupole_coupling_size_MHz": 283, "highest_NQR_line_MHz": 83.9}, "Te": {"Vzz_1e21_V_per_m2": -14.0, "asymmetry": 0.73}}}, "structure": {"cell": {"a": 6.849, "b": 6.569, "c": 6.814, "beta": 104.88}, "sites": [["Pd", "4e", 0.2468, 0.005, 0.2535], ["Sb", "4e", 0.1365, 0.1313, 0.8636], ["Te", "4e", 0.3535, 0.629, 0.1507]], "relaxed_in": "r²SCAN+rVV10", "starting_structure": "a calculated one from the Alexandria database"}, "ground_state": {"method": "r²SCAN+rVV10", "program": "our DFT code", "energy_above_hull_meV_per_atom": 22, "magnetic_order": "none"}, "notes_on_the_results": {"notes": ["By Löwdin's projections, Sb's p orbital along the axis of Vzz holds 0.89 electrons, and the two across it 1.12 each on average. These counts move charge from anions to cations, so they compare only between sites with like neighbours, and to about 0.03 electron. In our tests such counts followed large changes of a gradient, but not always those of about 10%.", "At Pd and Te, a coarser mesh of k-points may change the gradient by up to a quarter, or by 0.04 × 10²¹ V/m² where it is small.", "Where the asymmetry is near 1, Vzz's sign and axis say little.", "The remaining notes are on the crystal's structure and ground state.", "The crystal lies 22 meV per atom above another structure of this formula, a measured one (COD 9012265) in space group P2_13."]}, "run_times": {"this_property": ["Our DFT code, r²SCAN+rVV10 single point with electric field gradients, 2 runs (12 atoms): 21 s (288 k-points) and 48 s (600 k-points) on 16 vCPUs.", "Our DFT code, r²SCAN+rVV10 single point (12 atoms, 288 k-points): 19 s on 16 vCPUs (AMD EPYC).", "Together these used 23 vCPU-minutes."]}}